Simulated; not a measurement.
{"formula": "PrBi2O4Cl", "space_group": "P4/mmm", "property": "dielectric response", "method": {"name": "r²SCAN perturbation theory, at 0 K", "program": "our DFT code", "known_error": "In our tests of r²SCAN on salts of Pb or Bi, without spin–orbit coupling, the static permittivity was typically 17% from the measured one and up to 68% (12 crystals), and no electronic permittivity under 10 was compared with a measurement, but no tested crystal had 4f in the core."}, "notes": ["The indices and the reflectance, at normal incidence, hold well below the gap and above the vibrations, and the polarisability is by Clausius and Mossotti's relation. A single permittivity is a mean over directions, and the single index and the reflectance follow from the mean electronic permittivity. The principal indices are listed lowest first, and the birefringence is their spread.", "Tensors have x along a and y in the plane of a and b, and a Born tensor is that of the atom at its site's listed position, with a row for each direction of the field.", "The listed frequencies are harmonic, at Γ and transverse, with each degenerate set given once. Stability away from Γ wasn't calculated.", "The remaining notes are on the crystal's structure and ground state.", "Pr is calculated as trivalent, with its 4f electrons held in the core, so their moment and levels are left out. Its PAW file is pslibrary's, regenerated with an added f projector that was set by agreement with VASP.", "Pr's filled 4f level can really lie above the anions' bands, and narrow the gap greatly.", "The gap in r²SCAN is typically 20 to 30% too narrow, by our tests.", "With spin–orbit coupling a gap in r²SCAN is usually too narrow, so it needn't be nearer the real one than the gap without.", "The ground state's values with spin–orbit coupling are our DFT code's without it, plus the changes that VASP finds in r²SCAN, since our DFT code can't add it with our PAW files that hold 4f electrons in the core."], "caution": "The crystal's structure or ground state is in some doubt; see the notes after the results.", "values": {"static_permittivity": 32.4, "electronic_permittivity": 5.19, "ionic_permittivity": 27.2, "refractive_index": 2.28, "principal_refractive_indices": [2.162, 2.334, 2.334], "birefringence": 0.172, "reflectance_below_the_gap": 0.152, "electronic_polarisability_Å3_per_formula_unit": 19.7, "static_permittivity_tensor": [[40.9, 0, 0], [0, 40.9, 0], [0, 0, 15.5]], "electronic_permittivity_tensor": [[5.45, 0, 0], [0, 5.45, 0], [0, 0, 4.67]], "born_charges_e": [{"site": "Pr", "mean": 4.25, "tensor": [[3.78, 0, 0], [0, 3.78, 0], [0, 0, 5.18]]}, {"site": "Bi", "mean": 4.29, "tensor": [[5.14, 0, 0], [0, 5.14, 0], [0, 0, 2.6]]}, {"site": "O", "mean": -2.74, "tensor": [[-3.89, 0, 0], [0, -2.18, 0], [0, 0, -2.15]]}, {"site": "Cl", "mean": -1.86, "tensor": [[-1.9, 0, 0], [0, -1.9, 0], [0, 0, -1.77]]}], "infrared_active_frequencies_cm-1": [74, 107, 111, 205, 269, 423, 436], "permittivity_that_each_adds": [15.5, 2.8, 0.12, 0.0, 7.79, 0.79, 0.18], "other_optical_frequencies_cm-1": [54, 119, 272, 314, 404, 451, 525], "highest_polar_longitudinal_frequency_cm-1": 527}, "structure": {"cell": {"a": 3.94, "c": 9.119}, "sites": [["Pr", "1a", 0, 0, 0], ["Bi", "2h", 0.5, 0.5, 0.282], ["O", "4i", 0, 0.5, 0.1642], ["Cl", "1b", 0, 0, 0.5]], "relaxed_in": "r²SCAN", "starting_structure": "a measured one from the Crystallography Open Database"}, "ground_state": {"method": "r²SCAN", "program": "our DFT code", "energy_above_hull_meV_per_atom": 0, "magnetic_order_without_4f_moments": "none"}, "notes_on_the_results": {"notes": ["Of the 27.2 that the ions add to the mean permittivity, 15.5 comes from the vibration at 74 cm⁻¹ (kinetic energy 83% Cl and 14% Bi), 7.79 from that at 269 cm⁻¹ (86% O) and 2.80 from that at 107 cm⁻¹ (89% Cl). The polar vibrations' mean frequency, weighted by what each adds and taken over inverse squares, is 92 cm⁻¹.", "The lowest optical vibration's kinetic energy is 97% Bi, and the highest one's 96% O.", "The structure's symmetry forbids piezoelectricity.", "The remaining notes are on the crystal's structure and ground state.", "The ground state's band edges weren't searched for again with spin–orbit coupling, so its gap with that may be too wide."]}, "run_times": {"this_property": ["Our DFT code, r²SCAN DFPT Γ-point phonons, permittivity and Born charges with their ground state (8 atoms, 100 k-points, 400-point k-mesh for the field's response in a reduced basis, 1,176-point k-mesh for the sum of the electric susceptibility): 88 s on 16 vCPUs (AMD EPYC)."]}}